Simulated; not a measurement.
{"formula": "BaRh2", "space_group": "Fd-3m", "property": "phonon-limited electrical resistivity", "method": {"name": "An attempt at harmonic phonons and their coupling to the electrons by linear response in r²SCAN, without spin–orbit coupling", "program": "dft", "known_error": "In our tests, several metals that have been made had an imaginary phonon in PBEsol, and of the 48 that didn't, three had one in r²SCAN."}, "notes": ["The run wasn't on the structure given, but on the one to which it relaxes again in r²SCAN without moments.", "The remaining notes are on the crystal's structure and ground state.", "A real form can lie above another if it is made at high pressure or temperature. DFT can also misrank two forms, as r²SCAN puts rutile above anatase, and hcp Co above bcc."], "caution": "The crystal's structure or ground state is in some doubt; see the notes after the results.", "structure": {"origin_choice": 2, "cell": {"a": 7.859}, "sites": [["Ba", "8a", 0.125, 0.125, 0.125], ["Rh", "16d", 0.5, 0.5, 0.5]], "relaxed_in": "r²SCAN", "starting_structure": "a calculated one from the Materials Project"}, "values": {"resistivity_300K_microohm_cm": null}, "ground_state": {"method": "r²SCAN", "program": "dft", "energy_above_hull_meV_per_atom": 42, "magnetic_order": "ferromagnetic"}, "notes_on_the_results": {"notes": ["No value is given. The ground state has moments, which a run in PBEsol didn't keep, and this calculation is of the crystal without them.", "In r²SCAN it has an imaginary harmonic phonon, of 3.1i meV at q = (0.33, 0.33, 0.33) in the reciprocal axes of the cell that is given. The crystal may distort, or be held by its atoms' own motion, or the functional may be wrong. A mode this small can also come from too few k-points. Over the two modes of that frequency, Rh has 86% of the atoms' mean square displacement and Ba 14%. Of the mean square motion between Rh and its nearest neighbours (Rh), 39% is along the bonds and the rest across them. The run stops at the first phonon past about 2.5i meV, so any that it hadn't reached may be more strongly imaginary. There were 2 runs, in which the phonons' mesh, the k-points and the Fermi surface's mesh stood for supercells of the following widths. At 14, 41 and 109 Å, some phonons came out imaginary between the calculated wavevectors. At 17, 33 and 111 Å, a calculated phonon was imaginary, at 3.1i meV.", "The remaining notes are on the crystal's structure and ground state.", "The crystal lies 42 meV per atom above another structure of this formula, one from our own calculations in space group P4_332.", "DFT often gives a metal weak moments that the real one lacks, so this one's may not be real."]}, "run_times": {"this_property": ["r²SCAN single point, 2 runs (6 atoms): 5 s (4×4×4 k-mesh) and 7 s (9×9×9 k-mesh) on 4 vCPUs (AMD EPYC).", "r²SCAN relaxation (6 atoms, 7×7×7 k-mesh, 2 steps): 7 s on 4 vCPUs (AMD EPYC).", "r²SCAN DFPT electron–phonon coupling with its ground state, Boltzmann resistivity and Eliashberg equations, stopped early after an imaginary phonon, 2 runs (6 atoms): 5.0 min (6×6×6 k-mesh, 3×3×3 q-mesh) and 41 min (432 k-points, 16-point q-mesh) on 16 vCPUs (AMD EPYC).", "Together these used 12 vCPU-hours."]}}